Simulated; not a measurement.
{"material": "amorphous SiO₂/largely crystalline HfO₂ with an oxide layer of Mg, at 3.6×10¹⁴ cations/cm²", "family": "thinner and thicker dipole layers between amorphous silica and largely crystalline hafnia", "design": {"dopant": "Mg", "codopant": null, "share": 50, "cations": 4}, "added_cations_1e14_per_cm2": {"Mg": 3.63}, "method": "Learned potentials made this structure. NEP89 quenched the two films, and PET-MAD relaxed them, and then, with every mass set to 25 u, melted the middle of the stack at 5000 K, held it at 3200 K for 4.5 ps, cooled it to 1400 K in 9 ps and then to 100 K, and relaxed it. r²SCAN at 500 eV (PAW, Γ point, dipole correction) then relaxed it for up to 12 steps, towards 0.12 eV/Å. Atoms tagged 0 stayed where the potentials put them, and those tagged 2 moved as one body. The undoped stacks' and crystalline oxides' values were calculated beforehand in the DFT code, with the same PAW files. A threshold shift is the vacuum step of a blank, which is the same stack with a layer of HfO₂, less this stack's. The blank's layer has as many cations as this one. What HSE06 adds to the blank is taken from a blank with eight. No cell was tested for whether bonds still join the silica to the hafnia.", "check_against_measurements": "At this dose the method failed its check. With La, Al and Y, mean shifts from the blank were 0.165 V off, where predicting no shift gives 0.166, though the three came out in the measured order. From the stack with no layer, which wasn't the check's zero, they were 0.05 V off. The measured values were interpolated or scaled from other doses, and the other elements and quantities are unchecked at this one. Measured with Mg alone, in other stacks: −0.2 V (Ritzenthaler et al., ICICDT 2015) and −0.5 V (Sato et al., VLSI Symposium 2008), both at unknown doses.", "limits": "There is no silicon channel, gate metal or fixed charge, and the layer was put at the interface by hand. The potentials have no explicit long-range electrostatics. PET-MAD's energies favour large dipoles more than r²SCAN's do, so it probably exaggerates differences between layers. The slab's free faces can set its gap. The melt's height is fixed by an assumed volume for each oxide, which the added thickness mostly repeats.", "note": "This is one small glass. Its step scatters from glass to glass by 0.6 to 1.2 V, depending on the layer, so only the mean of many is a prediction. A state's shares are as the DFT code divides it among the atoms, and another division would give other shares.", "zero_of_the_shifts": "The blank only adds HfO₂ to HfO₂, which should shift nothing, yet its vacuum step lies 0.21 ± 0.05 V from that of the stack with no layer, for an unknown cause. So the zero of these shifts is unsure by about that much, and those from the blank were mostly more negative than the measured ones.", "threshold_shift_of_all_cells_V": {"mean": -0.235, "standard_error": 0.078, "cells": 127, "mean_from_the_stack_with_no_layer": -0.021}, "r2SCAN": {"vacuum_step_hafnia_less_silica_eV": -2.244, "slab_gap_eV": 3.303, "highest_filled_state_shares": {"Si": 0.05, "O": 0.94, "Hf": 0.0, "Mg": 0.02}, "lowest_empty_state_shares": {"Si": 0.0, "O": 0.4, "Hf": 0.6, "Mg": 0.0}, "threshold_shift_V": 0.685, "largest_force_left_eV_per_angstrom": 0.062, "dopants": {"Mg": {"effective_coordination_number": 4.09, "oxygen_bond_angstrom": 2.006, "share_of_its_oxygens_on_Si": 0.54, "share_of_its_oxygens_on_Hf": 0.62}}, "Si_O_Si_bridges": 42, "oxygens_on_one_Si": 12, "O_O_bonds": 0}, "structure_from_the_learned_potentials": {"cell_angstrom": [10.5, 10.5, 27.0], "elements": "Si O Si O Si O Si Si O O O Si O Si O O O Si O O O O Si O Si O O O O Si O O O O O O Si Si Si Si Si O O O O O Si O O O O O O O O O Si O O O Si Si O O O Si O Si O O Si Si O O Hf Hf O O Hf O Hf O O O O Hf Hf O Hf O Hf O O Hf O O O O O Hf O Hf O O O O Hf O O O O Hf O O Hf O O Hf Hf O O Hf O Hf Hf O Hf O O O Hf O O O Hf O O O O O O Hf Hf O O Mg O O O Mg Mg Mg", "tags": "01010000111111011111110110011001001011101000011110000010000101001101001012122112212112211222111221112121111122121111221112221212122122122212122211111111", "positions_angstrom": [[3.743, 9.258, 7.159], [2.531, 3.908, 9.591], [0.996, 9.025, 6.318], [4.822, 4.33, 10.611], [5.669, 6.847, 7.325], [3.729, 0.395, 7.372], [1.188, 6.043, 5.998], [9.689, 3.949, 5.767], [7.431, 9.273, 12.089], [1.95, 0.129, 11.991], [9.23, 4.045, 12.247], [8.706, 1.295, 9.235], [1.475, 8.407, 10.516], [1.26, 3.75, 10.567], [6.398, 7.084, 8.75], [5.877, 6.868, 12.352], [4.143, 3.294, 16.163], [2.426, 7.359, 14.324], [0.103, 4.614, 9.862], [8.98, 0.067, 10.29], [2.277, 8.329, 13.019], [1.341, 4.158, 12.172], [3.985, 4.706, 6.12], [8.674, 0.507, 13.151], [0.039, 3.766, 13.167], [5.349, 4.508, 5.194], [6.988, 3.467, 7.027], [8.554, 2.562, 10.219], [6.532, 4.326, 14.784], [10.188, 5.199, 8.432], [9.614, 4.097, 7.394], [10.22, 9.182, 12.222], [8.946, 6.193, 8.717], [3.477, 3.138, 6.358], [8.963, 9.659, 15.939], [4.702, 2.614, 8.44], [5.985, 3.186, 13.706], [7.249, 7.599, 12.215], [4.034, 3.223, 9.842], [4.295, 1.884, 7.055], [7.978, 3.65, 11.274], [2.595, 9.152, 6.01], [4.532, 5.652, 7.37], [8.241, 4.316, 5.061], [0.747, 9.041, 7.928], [0.909, 2.168, 10.676], [1.348, 9.122, 11.978], [8.081, 7.243, 10.875], [8.172, 7.598, 13.643], [8.18, 1.117, 6.023], [0.695, 7.567, 5.651], [9.844, 1.242, 8.033], [0.072, 10.287, 5.829], [0.232, 5.026, 5.18], [1.959, 0.226, 9.412], [2.716, 5.594, 5.594], [6.854, 4.629, 5.876], [5.634, 1.477, 6.243], [7.288, 1.22, 8.434], [6.874, 3.114, 12.334], [9.772, 1.103, 6.381], [8.896, 10.1, 11.825], [5.046, 8.304, 6.822], [3.22, 8.6, 8.552], [7.424, 4.866, 10.349], [7.622, 6.315, 9.625], [6.85, 6.189, 6.386], [1.814, 9.153, 9.129], [0.929, 5.877, 7.609], [10.278, 2.436, 5.583], [2.155, 1.12, 10.727], [7.044, 1.832, 6.938], [9.022, 1.284, 18.221], [3.003, 3.168, 19.926], [5.198, 1.444, 16.338], [1.755, 6.66, 21.512], [5.858, 4.915, 21.936], [3.175, 7.887, 15.681], [2.597, 10.349, 17.77], [0.608, 4.911, 21.939], [1.755, 3.162, 21.512], [4.066, 1.5, 18.226], [8.253, 3.162, 19.927], [6.383, 10.469, 17.0], [7.143, 5.059, 17.735], [9.666, 8.41, 20.408], [7.005, 3.163, 21.513], [4.945, 6.544, 16.565], [2.764, 3.322, 17.715], [0.61, 8.411, 21.933], [4.417, 8.414, 20.408], [5.532, 10.164, 20.123], [4.204, 4.855, 18.297], [5.634, 4.666, 16.53], [0.015, 4.871, 14.34], [0.61, 1.413, 21.935], [8.252, 6.666, 19.926], [1.544, 1.646, 17.756], [9.516, 6.664, 16.282], [5.173, 8.628, 16.389], [3.051, 4.916, 21.884], [8.304, 6.648, 17.855], [0.281, 6.659, 20.123], [9.561, 4.879, 18.307], [4.196, 8.535, 18.267], [1.75, 3.271, 15.807], [8.092, 9.993, 17.818], [9.479, 8.463, 18.268], [0.283, 3.163, 20.122], [3.001, 10.162, 19.925], [1.678, 8.34, 17.851], [9.668, 4.911, 20.409], [0.84, 7.461, 14.836], [3.022, 5.945, 13.861], [0.479, 1.782, 15.768], [5.935, 1.748, 14.493], [8.302, 1.416, 21.884], [1.754, 10.161, 21.51], [0.242, 8.485, 16.491], [6.521, 2.728, 17.186], [9.572, 3.06, 16.311], [9.668, 1.413, 20.409], [5.859, 1.413, 21.938], [7.003, 6.663, 21.511], [8.326, 3.214, 17.842], [3.052, 8.413, 21.883], [3.153, 6.722, 17.731], [3.051, 1.414, 21.878], [7.001, 8.105, 17.412], [8.299, 4.914, 21.881], [4.417, 4.914, 20.409], [5.96, 9.148, 14.654], [8.302, 8.413, 21.884], [8.251, 10.164, 19.927], [7.777, 9.573, 14.274], [5.531, 3.163, 20.124], [3.002, 6.663, 19.926], [5.86, 8.416, 21.935], [4.501, 3.708, 13.331], [0.279, 10.162, 20.123], [1.055, 10.298, 16.166], [4.419, 1.413, 20.407], [7.005, 10.163, 21.513], [5.531, 6.665, 20.121], [1.832, 5.245, 17.402], [9.643, 6.542, 14.293], [3.578, 1.879, 10.735], [0.289, 2.301, 13.827], [3.883, 10.358, 16.242], [0.165, 4.829, 16.38], [4.643, 5.381, 12.219], [2.913, 4.06, 14.357]]}, "structure_after_r2SCAN": {"cell_angstrom": [10.5, 10.5, 27.0], "elements": "Si O Si O Si O Si Si O O O Si O Si O O O Si O O O O Si O Si O O O O Si O O O O O O Si Si Si Si Si O O O O O Si O O O O O O O O O Si O O O Si Si O O O Si O Si O O Si Si O O Hf Hf O O Hf O Hf O O O O Hf Hf O Hf O Hf O O Hf O O O O O Hf O Hf O O O O Hf O O O O Hf O O Hf O O Hf Hf O O Hf O Hf Hf O Hf O O O Hf O O O Hf O O O O O O Hf Hf O O Mg O O O Mg Mg Mg", "tags": "01010000111111011111110110011001001011101000011110000010000101001101001012122112212112211222111221112121111122121111221112221212122122122212122211111111", "positions_angstrom": [[3.743, 9.258, 7.159], [2.5, 3.919, 9.523], [0.996, 9.025, 6.318], [4.762, 4.434, 10.529], [5.669, 6.847, 7.325], [3.729, 0.395, 7.372], [1.188, 6.043, 5.998], [9.689, 3.949, 5.767], [7.382, 9.321, 11.941], [1.879, 0.203, 11.956], [9.126, 4.143, 12.162], [8.71, 1.292, 9.21], [1.409, 8.457, 10.485], [1.253, 3.768, 10.524], [6.398, 7.084, 8.75], [5.738, 6.996, 12.264], [3.989, 3.476, 15.957], [2.358, 7.47, 14.226], [0.089, 4.647, 9.87], [9.02, 0.028, 10.197], [2.291, 8.414, 12.913], [1.305, 4.18, 12.138], [3.985, 4.706, 6.12], [8.584, 0.612, 12.973], [-0.071, 3.884, 13.077], [5.349, 4.508, 5.194], [6.988, 3.467, 7.027], [8.571, 2.535, 10.216], [6.38, 4.468, 14.564], [10.188, 5.199, 8.432], [9.614, 4.097, 7.394], [10.172, 9.21, 12.22], [8.946, 6.193, 8.717], [3.477, 3.138, 6.358], [8.848, 9.88, 15.754], [4.702, 2.614, 8.44], [5.853, 3.282, 13.527], [7.141, 7.664, 12.156], [4.013, 3.273, 9.803], [4.295, 1.884, 7.055], [7.92, 3.655, 11.18], [2.595, 9.152, 6.01], [4.532, 5.652, 7.37], [8.241, 4.316, 5.061], [0.747, 9.041, 7.928], [0.887, 2.195, 10.611], [1.298, 9.194, 11.93], [8.041, 7.16, 10.913], [8.001, 7.733, 13.613], [8.18, 1.117, 6.023], [0.695, 7.567, 5.651], [9.844, 1.242, 8.033], [0.072, 10.287, 5.829], [0.232, 5.026, 5.18], [1.995, 0.25, 9.383], [2.716, 5.594, 5.594], [6.854, 4.629, 5.876], [5.634, 1.477, 6.243], [7.288, 1.22, 8.434], [6.778, 3.133, 12.196], [9.772, 1.103, 6.381], [8.868, 10.12, 11.731], [5.046, 8.304, 6.822], [3.22, 8.6, 8.552], [7.364, 4.82, 10.21], [7.609, 6.3, 9.599], [6.85, 6.189, 6.386], [1.818, 9.179, 9.111], [0.929, 5.877, 7.609], [10.278, 2.436, 5.583], [2.144, 1.166, 10.684], [7.044, 1.832, 6.938], [8.919, 1.516, 18.004], [2.861, 3.403, 19.735], [5.059, 1.642, 16.178], [1.612, 6.895, 21.321], [5.716, 5.15, 21.745], [3.083, 8.055, 15.564], [2.462, 10.543, 17.594], [0.466, 5.146, 21.748], [1.613, 3.397, 21.321], [3.932, 1.724, 18.05], [8.11, 3.397, 19.735], [6.266, 10.689, 16.829], [7.038, 5.292, 17.439], [9.524, 8.645, 20.217], [6.862, 3.398, 21.322], [4.872, 6.754, 16.41], [2.636, 3.528, 17.533], [0.468, 8.646, 21.741], [4.275, 8.649, 20.217], [5.39, 10.399, 19.932], [4.085, 5.059, 18.103], [5.488, 4.861, 16.293], [-0.073, 5.053, 14.183], [0.468, 1.648, 21.744], [8.11, 6.9, 19.734], [1.407, 1.853, 17.63], [9.404, 6.878, 16.099], [5.062, 8.831, 16.223], [2.909, 5.151, 21.693], [8.178, 6.874, 17.656], [0.138, 6.894, 19.932], [9.423, 5.112, 18.13], [4.058, 8.763, 18.09], [1.581, 3.45, 15.683], [7.982, 10.223, 17.621], [9.36, 8.688, 18.082], [0.14, 3.398, 19.931], [2.859, 10.397, 19.733], [1.549, 8.536, 17.674], [9.525, 5.146, 20.218], [0.77, 7.625, 14.695], [2.944, 6.041, 13.806], [0.291, 1.973, 15.708], [5.842, 1.866, 14.35], [8.16, 1.651, 21.693], [1.611, 10.396, 21.318], [0.126, 8.681, 16.317], [6.351, 2.961, 17.03], [9.396, 3.321, 16.131], [9.525, 1.648, 20.217], [5.717, 1.648, 21.746], [6.861, 6.898, 21.32], [8.164, 3.461, 17.651], [2.91, 8.648, 21.692], [3.046, 6.924, 17.546], [2.909, 1.649, 21.686], [6.892, 8.34, 17.23], [8.156, 5.149, 21.69], [4.275, 5.149, 20.218], [5.791, 9.34, 14.471], [8.16, 8.648, 21.693], [8.109, 10.399, 19.736], [7.613, 9.757, 14.123], [5.389, 3.398, 19.933], [2.86, 6.898, 19.734], [5.718, 8.65, 21.744], [4.363, 3.778, 13.156], [0.136, 10.397, 19.931], [0.93, 10.498, 16.036], [4.277, 1.648, 20.216], [6.863, 10.398, 21.322], [5.389, 6.9, 19.93], [1.712, 5.466, 17.228], [9.576, 6.74, 14.104], [3.554, 1.945, 10.727], [0.132, 2.429, 13.762], [3.748, 10.56, 16.076], [0.041, 5.047, 16.216], [4.52, 5.506, 12.115], [2.75, 4.131, 14.152]]}, "run_times": ["melt and quench of 2 cells with the learned potential PET-MAD, 64 runs (152 atoms): 2,771 to 5,399 s each on 4 vCPUs (AMD EPYC, Intel Xeon).", "r²SCAN relaxation, 128 runs (152 atoms): 72 to 537 s each on 16 vCPUs (AMD EPYC, Intel Xeon).", "HSE06 single point, 4 runs (152 atoms): 340 to 747 s each on 16 vCPUs (AMD EPYC, Intel Xeon)."]}